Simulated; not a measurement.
{"formula": "CuBSeS", "space_group": "Cc", "property": "second-order optical susceptibility", "method": {"name": "r²SCAN perturbation theory to third order, for the electrons at low frequency with the ions held", "program": "The DFT code, with our own scripts for the figures over directions", "known_error": "In our tests on 17 crystals with gaps over 1.5 eV in r²SCAN, a main entry was typically 15% from the one measured with infrared light and at worst 3 times it, in NaNO₂, and small entries were far rougher."}, "notes": ["The response has local fields but no excitons, and keeps r²SCAN's own gap, which is about 1.6 eV on its k-mesh, though a mesh can miss the band edges.", "d is half of χ⁽²⁾, in Voigt's notation with x along a, y along b and z normal to both. Symmetry, and Kleinman's at low frequency, gives the entries that aren't listed, and all change sign in the inverted crystal.", "A powder's d is Kurtz and Perry's root mean square over orientations, which ignores phase matching. The largest d is a size, without its sign.", "Copper's filled 3d levels lie too high in r²SCAN, which often makes the gap far too narrow, so the electrons' response may be several times too large.", "The remaining notes are on the crystal's structure and ground state.", "r²SCAN puts Cu's and Ag's filled d levels too high, so such a compound's gap is typically 0.6 to 1.1 eV too narrow, and can close."], "structure": {"cell": {"a": 7.272, "b": 7.272, "c": 5.846, "beta": 127.08}, "sites": [["Cu", "4a", 0, 0.137, 0], ["B", "4a", 0.0228, 0.385, 0.5011], ["Se", "4a", 0.165, 0.1479, 0.7502], ["S", "4a", 0.1161, 0.4019, 0.2516]], "relaxed_in": "r²SCAN", "starting_structure": "a calculated one from the Open Quantum Materials Database"}, "values": {"powder_d_pm_per_V": 10.1, "largest_d_with_pump_and_harmonic_polarised_alike_pm_per_V": 18.5, "light_polarised_for_that_d": "at θ = 47° from z and φ = 0° from x", "d_pm_per_V": {"d31": -11.1, "d32": 10.0, "d13": -5.96, "d12": -3.34, "d33": -1.7, "d11": 0.6}, "refractive_indices_for_light_polarised": {"at θ = 32° from z and φ = 180° from x": 2.83, "along b": 2.902, "at θ = 58° from z and φ = 0° from x": 2.94}, "miller_ratio_pm_per_V": 0.025}, "ground_state": {"method": "r²SCAN", "program": "dft", "energy_above_hull_meV_per_atom": 35, "magnetic_order": "none"}, "notes_on_the_results": {"notes": ["Miller's ratio is the powder's d over the cube of the mean linear susceptibility. The run bounds its own numerical error at 0.03 pm/V in an entry of d."]}, "run_times": {"this_property": ["r²SCAN DFPT Raman tensors and χ⁽²⁾ with their ground state (8 atoms, 100 k-points, 7×7×7 k-mesh for the density and further k-points of its own for the field's response): 3.8 min on 16 vCPUs (AMD EPYC)."]}}